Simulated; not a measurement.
{"formula": "Pd2Pt8In", "space_group": "C2/m", "property": "optical response and colour of a metal", "method": {"name": "r²SCAN", "program": "dft", "known_error": "In our tests on 21 metals, its reflectance near 633 nm missed the measured one by 4 percentage points in the median, but by 19 to 28 in copper, TiN and AuAl₂, and in an earlier test by 38 in VN."}, "notes": ["The spectrum is that of independent particles, without local fields or spin–orbit coupling. The free electrons' damping isn't calculated, but taken as 0.1 eV. The transitions between bands are smeared by 0.1 eV, and their lifetimes, which would smooth peaks and dips, are left out.", "A reflectance is a flat surface's at normal incidence, and the colour is that of its mirror reflection in daylight. They and ε are means over polarisations. The film is free-standing and has that mean ε, and the sunlight is AM1.5G. The sphere is far smaller than the wavelength, and a value for a range is a mean over photon energy.", "The lowest plasmon is taken as the first energy at which ε₁ rises through zero with an ε₂ under 2, or under 5 if that zero is sharp."], "values": {"unscreened_plasma_energy_of_free_electrons_eV": 3.65, "least_unscreened_plasma_energy_over_polarisations_eV": 3.29, "polarisation_of_plasmon_and_onset": "in the direction in which the crystal conducts best", "lowest_plasmon_eV": null, "interband_onset_eV": null, "reflectance_percent": {"450 nm": 66, "550 nm": 71, "633 nm": 73, "650 nm": 73}, "permittivity_at_633_nm": {"ε1": -18, "ε2": 24}, "interband_ε2": {"0.5 eV": 185, "0.75 eV": 105, "1 eV": 66, "1.25 eV": 47, "1.5 eV": 36, "2 eV": 23, "3 eV": 11, "5 eV": 4.6}, "plasmonic_quality_−ε1/ε2_at_633_nm": 0.76, "colour_CIELAB": {"L*": 88, "a*": 0, "b*": 4, "C*": 4}, "sunlight_absorbed_by_an_opaque_piece_percent": 25, "daylight_through_a_10_nm_film_percent": 18, "width_of_hyperbolic_range_eV": 0.0, "absorption_of_a_small_sphere_in_water_um2_per_um3": {"400 to 700 nm": 13, "700 to 1350 nm": 2.6}, "mean_interband_ε2_from_800_to_2500_nm": 79}, "structure": {"cell": {"a": 14.327, "b": 3.94, "c": 6.279, "beta": 105.22}, "sites": [["Pd", "4i", 0.2753, 0, 0.3664], ["Pt", "4i", 0.0917, 0, 0.4482], ["Pt", "4i", 0.1827, 0, 0.9119], ["Pt", "4i", 0.3633, 0, 0.8187], ["Pt", "4i", 0.453, 0, 0.2785], ["In", "2a", 0, 0, 0]], "relaxed_in": "r²SCAN", "starting_structure": "a calculated one from the Alexandria database"}, "ground_state": {"method": "r²SCAN", "program": "dft", "energy_above_hull_meV_per_atom": 24, "magnetic_order": "none"}, "notes_on_the_results": {"notes": ["The free electrons' plasma energy is 3.65 eV (3.9 at 44° from c, 3.8 along b and 3.3 at 29° from a). The plasmon is given for light polarised in the direction in which the crystal conducts best. That polarisation's ε₁ first rises through zero at 5.67 eV, but with an ε₂ of 4.3 that is too damped to count as a plasmon. With such a loss a zero counts only if its width is under a fifth of its energy, and this one's width is more than that energy. That polarisation has no plasmon up to 24 eV.", "For light polarised in the direction in which the crystal conducts best, the ε₂ of the transitions between bands is already over 1 at 0.3 eV, the lowest energy that is looked at, so no onset is given.", "At 633 nm, depending on the polarisation, the reflectance runs from 71 to 75%, a contrast of 3 points by the unrounded values.", "The absorption of a small sphere of it in water has no strong, clear peak between 0.5 and 5 eV, but rises to 103 μm² per μm³ by 5 eV. The sphere's plasmon needs ε₁ near −3.5 and a small ε₂.", "From 5.67 eV to 5.72 eV, ε₁ is negative for one polarisation and positive for another. But to count as hyperbolic it has to be larger in size than ε₂ in both, and no such range is 0.05 eV wide. Within that stretch it comes nearest at 5.70 eV, where ε is −0.04 + 4.2i at 11° from a and 0.05 + 4.3i at 26° from c."]}, "run_times": {"this_property": ["r²SCAN single point with independent-particle optics (11 atoms, 405 k-points, 200 bands, k·p interpolation between the k-points): 3.8 min on 16 vCPUs (Intel Xeon)."]}}